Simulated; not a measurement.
{"material": "amorphous SiO₂/largely crystalline HfO₂ with an oxide layer of 75% Nb and 25% Te", "family": "dipole layers between amorphous silica and largely crystalline hafnia", "design": {"dopant": "Te", "codopant": "Nb", "share": 75}, "added_cations_1e14_per_cm2": {"Nb": 5.44, "Te": 1.81}, "method": "Learned potentials made this structure. NEP89 quenched the two films, and PET-MAD relaxed them, and then, with every mass set to 25 u, melted the middle of the stack at 5000 K, held it at 3200 K for 4.5 ps, cooled it to 1400 K in 9 ps and then to 100 K, and relaxed it. r²SCAN at 500 eV (PAW, Γ point, dipole correction) then relaxed it for up to 12 steps, towards 0.12 eV/Å. Atoms tagged 0 stayed where the potentials put them, and those tagged 2 moved as one body. The undoped stacks' and crystalline oxides' values were calculated beforehand in the DFT code, with the same PAW files. A threshold shift is the vacuum step of a blank, which is the same stack with a layer of HfO₂, less this stack's.", "check_against_measurements": "This method missed its check: for six elements, differences between mean shifts were 0.32 V off, where 0.25 was allowed and predicting no change gives 0.44. That supports a large change's direction, and not its size. The other quantities are unchecked. No measured shift was compared for Nb. No measured shift was compared for Te.", "limits": "There is no silicon channel, gate metal or fixed charge, and the layer was put at the interface by hand. The potentials have no explicit long-range electrostatics. PET-MAD's energies favour large dipoles more than r²SCAN's do, so it probably exaggerates differences between layers. The slab's free faces can set its gap. The melt's height is fixed by an assumed volume for each oxide, which the added thickness mostly repeats.", "note": "This is one small glass. Its step scatters from glass to glass by 0.6 to 1.2 V, depending on the layer, so only the mean of many is a prediction. A state's shares are as the DFT code divides it among the atoms, and another division would give other shares.", "zero_of_the_shifts": "The blank only adds HfO₂ to HfO₂, which should shift nothing, yet its vacuum step lies 0.26 ± 0.05 V from that of the stack with no layer, for an unknown cause. So the zero of these shifts is unsure by about that much, and those from the blank were mostly more negative than the measured ones.", "threshold_shift_of_all_cells_V": {"mean": -0.487, "standard_error": 0.064, "cells": 126, "mean_from_the_stack_with_no_layer": -0.21}, "r2SCAN": {"vacuum_step_hafnia_less_silica_eV": 0.428, "slab_gap_eV": 1.956, "highest_filled_state_shares": {"O": 0.95, "Si": 0.0, "Hf": 0.05, "Nb": 0.0, "Te": 0.0}, "lowest_empty_state_shares": {"O": 0.34, "Si": 0.02, "Hf": 0.0, "Nb": 0.64, "Te": 0.0}, "threshold_shift_V": -1.724, "largest_force_left_eV_per_angstrom": 0.459, "dopants": {"Nb": {"effective_coordination_number": 4.39, "oxygen_bond_angstrom": 1.907, "share_of_its_oxygens_on_Si": 0.42, "share_of_its_oxygens_on_Hf": 0.35}, "Te": {"effective_coordination_number": 2.99, "oxygen_bond_angstrom": 1.869, "share_of_its_oxygens_on_Si": 0.17, "share_of_its_oxygens_on_Hf": 0.5}}, "Si_O_Si_bridges": 40, "oxygens_on_one_Si": 16, "O_O_bonds": 0}, "structure_from_the_learned_potentials": {"cell_angstrom": [10.5, 10.5, 30.0], "elements": "O O Si O O O O Si O O O Si O O O Si O Si Si O O O O O O O Si O Si Si O O O Si O O Si O Si O Si O O O O Si O O Si O Si O O O O Si O O Si O O Si Si O O Si Si O Si Si O O O O Hf O O O O O O O O O Hf Hf O Hf Hf O O Hf O Hf O O O Hf O Hf Hf O O O O O O Hf Hf O O O Hf Hf O O Hf O Hf O O Hf O O O Hf O O O O Hf Hf O Hf O O O Hf O O O O Hf Hf O O O Nb Te O O O Nb Nb O O O O O O Nb O Nb O O O Te O O Nb O", "tags": "100010011000011001001011001001101010111110011001111100111000010011110011221211122212221211122112112121212221221112121211222212211112221121112121111111111111111111111111111", "positions_angstrom": [[6.345, 9.272, 9.823], [10.329, 9.98, 5.443], [3.38, 1.358, 6.146], [6.757, 5.049, 8.34], [0.639, 9.148, 9.947], [6.169, 8.656, 5.643], [4.841, 9.188, 7.826], [3.437, 7.719, 11.12], [4.938, 9.28, 18.967], [3.032, 5.545, 5.218], [8.821, 7.913, 5.519], [7.364, 7.682, 6.187], [7.902, 3.769, 6.371], [8.311, 7.588, 10.164], [2.811, 2.709, 10.237], [0.332, 0.782, 6.262], [10.494, 8.426, 7.552], [3.962, 2.15, 9.19], [10.331, 9.633, 8.641], [9.469, 2.91, 8.368], [7.229, 3.014, 9.891], [4.723, 3.605, 8.968], [3.057, 6.172, 10.652], [4.703, 0.803, 9.773], [10.488, 4.592, 6.663], [1.016, 7.548, 5.253], [8.855, 2.703, 9.88], [3.54, 8.05, 5.881], [9.413, 3.357, 6.807], [5.976, 6.363, 12.034], [1.097, 7.728, 17.613], [0.295, 0.471, 7.865], [8.295, 9.615, 11.894], [10.304, 8.426, 5.921], [8.938, 1.624, 12.893], [1.853, 0.997, 5.826], [0.71, 8.861, 11.547], [5.404, 5.583, 13.276], [8.074, 9.939, 16.406], [8.375, 0.969, 16.828], [9.277, 0.435, 11.849], [9.912, 2.078, 5.939], [6.963, 6.157, 5.883], [6.015, 5.277, 10.801], [0.985, 4.752, 9.206], [3.625, 4.202, 5.984], [1.872, 6.428, 7.384], [2.167, 8.295, 11.971], [7.665, 8.639, 9.127], [3.663, 8.859, 10.003], [6.172, 4.219, 9.57], [0.266, 10.306, 12.171], [3.558, 1.579, 7.753], [3.666, 2.724, 5.295], [3.306, 1.516, 14.489], [4.867, 9.715, 9.344], [4.902, 7.572, 11.783], [4.324, 0.111, 5.679], [2.386, 6.914, 5.9], [5.187, 4.408, 6.352], [7.48, 7.823, 7.786], [8.519, 7.982, 11.712], [4.714, 9.126, 6.224], [2.556, 3.998, 7.208], [10.097, 7.762, 12.047], [9.52, 4.983, 15.693], [4.492, 5.619, 14.616], [0.884, 2.3, 13.715], [6.7, 4.818, 6.729], [1.29, 4.928, 7.62], [9.33, 4.425, 14.103], [8.736, 9.801, 8.86], [6.395, 5.708, 24.717], [1.145, 8.462, 22.957], [9.97, 8.684, 18.582], [1.137, 5.734, 22.766], [8.725, 7.277, 19.428], [2.792, 10.348, 19.074], [6.059, 3.477, 16.697], [4.649, 8.464, 22.945], [4.648, 0.488, 22.76], [6.396, 0.458, 24.713], [3.91, 1.96, 19.443], [2.893, 5.709, 24.711], [9.898, 9.582, 23.254], [8.143, 1.745, 24.35], [6.311, 1.554, 19.776], [8.144, 6.994, 24.347], [6.789, 8.346, 19.349], [7.818, 9.939, 14.733], [0.359, 5.877, 15.613], [4.645, 1.746, 24.344], [4.644, 3.212, 22.955], [4.567, 0.212, 20.429], [6.48, 4.404, 21.177], [9.895, 8.146, 24.782], [0.934, 3.225, 18.551], [8.105, 0.652, 20.596], [6.393, 8.149, 24.769], [2.181, 1.563, 18.168], [4.645, 6.998, 24.339], [3.499, 2.765, 17.073], [6.393, 2.899, 24.778], [0.334, 0.356, 18.604], [1.141, 3.209, 22.954], [9.892, 5.704, 24.717], [8.151, 8.458, 22.957], [8.07, 5.526, 20.507], [9.89, 4.328, 23.247], [9.892, 2.897, 24.775], [2.93, 4.434, 21.066], [9.872, 4.521, 21.042], [9.684, 2.108, 17.784], [2.892, 4.33, 23.247], [9.776, 10.059, 21.18], [2.898, 8.148, 24.768], [2.742, 8.27, 18.908], [9.898, 0.456, 24.726], [1.164, 10.441, 20.637], [3.016, 9.673, 21.246], [2.892, 2.898, 24.774], [2.898, 9.581, 23.243], [8.151, 0.483, 22.769], [4.646, 5.734, 22.762], [6.411, 6.865, 20.658], [1.143, 1.745, 24.346], [2.9, 0.457, 24.711], [8.983, 2.111, 19.644], [7.723, 4.703, 18.704], [6.388, 9.783, 21.05], [4.739, 9.609, 16.815], [6.395, 4.33, 23.249], [8.142, 3.205, 22.954], [1.142, 6.996, 24.346], [0.997, 8.504, 19.926], [8.23, 9.798, 19.135], [8.142, 5.733, 22.765], [1.155, 3.731, 20.451], [6.019, 1.676, 14.418], [0.909, 1.785, 16.385], [1.14, 0.487, 22.765], [5.059, 4.402, 18.894], [6.402, 9.581, 23.244], [4.733, 5.493, 20.62], [9.464, 3.708, 16.632], [5.442, 5.945, 15.837], [5.282, 1.087, 17.075], [2.162, 4.49, 10.631], [1.692, 0.694, 15.06], [4.09, 4.042, 14.652], [3.622, 6.932, 19.943], [2.766, 0.094, 16.575], [2.045, 6.602, 16.284], [5.409, 2.608, 18.46], [3.506, 8.011, 16.992], [9.352, 9.013, 16.695], [9.538, 3.601, 11.042], [6.733, 9.252, 17.033], [2.601, 5.345, 17.283], [8.202, 5.862, 16.068], [10.082, 3.231, 12.928], [3.145, 6.507, 14.615], [6.733, 5.392, 17.199], [1.231, 4.388, 12.12], [4.985, 9.54, 14.789], [7.394, 7.084, 12.452], [6.266, 10.436, 13.764], [9.184, 1.181, 10.4], [6.233, 6.908, 18.048], [4.604, 2.52, 15.57], [1.642, 1.852, 20.514]]}, "structure_after_r2SCAN": {"cell_angstrom": [10.5, 10.5, 30.0], "elements": "O O Si O O O O Si O O O Si O O O Si O Si Si O O O O O O O Si O Si Si O O O Si O O Si O Si O Si O O O O Si O O Si O Si O O O O Si O O Si O O Si Si O O Si Si O Si Si O O O O Hf O O O O O O O O O Hf Hf O Hf Hf O O Hf O Hf O O O Hf O Hf Hf O O O O O O Hf Hf O O O Hf Hf O O Hf O Hf O O Hf O O O Hf O O O O Hf Hf O Hf O O O Hf O O O O Hf Hf O O O Nb Te O O O Nb Nb O O O O O O Nb O Nb O O O Te O O Nb O", "tags": "100010011000011001001011001001101010111110011001111100111000010011110011221211122212221211122112112121212221221112121211222212211112221121112121111111111111111111111111111", "positions_angstrom": [[6.357, 9.275, 9.821], [10.329, 9.98, 5.443], [3.38, 1.358, 6.146], [6.757, 5.049, 8.34], [0.639, 9.134, 9.939], [6.169, 8.656, 5.643], [4.841, 9.188, 7.826], [3.432, 7.648, 11.158], [5.106, 8.705, 19.399], [3.032, 5.545, 5.218], [8.821, 7.913, 5.519], [7.364, 7.682, 6.187], [7.902, 3.769, 6.371], [8.299, 7.582, 10.176], [2.786, 2.698, 10.231], [0.332, 0.782, 6.262], [10.494, 8.426, 7.552], [3.949, 2.149, 9.202], [10.331, 9.633, 8.641], [9.469, 2.91, 8.368], [7.246, 3.015, 9.888], [4.723, 3.605, 8.968], [3.042, 6.141, 10.61], [4.672, 0.782, 9.767], [10.488, 4.592, 6.663], [1.016, 7.548, 5.253], [8.877, 2.694, 9.916], [3.54, 8.05, 5.881], [9.413, 3.357, 6.807], [5.963, 6.261, 12.112], [1.29, 6.952, 18.032], [0.295, 0.471, 7.865], [8.274, 9.586, 11.946], [10.304, 8.426, 5.921], [8.919, 1.569, 12.949], [1.853, 0.997, 5.826], [0.688, 8.833, 11.546], [5.519, 5.345, 13.32], [8.206, 9.382, 16.844], [8.519, 0.379, 17.345], [9.254, 0.417, 11.882], [9.912, 2.078, 5.939], [6.963, 6.157, 5.883], [6.011, 5.262, 10.804], [0.961, 4.757, 9.194], [3.625, 4.202, 5.984], [1.872, 6.428, 7.384], [2.145, 8.256, 11.963], [7.67, 8.632, 9.136], [3.734, 8.783, 10.052], [6.18, 4.207, 9.575], [0.244, 10.268, 12.17], [3.558, 1.579, 7.753], [3.666, 2.724, 5.295], [3.425, 1.15, 14.759], [4.871, 9.697, 9.358], [4.826, 7.43, 11.944], [4.324, 0.111, 5.679], [2.386, 6.914, 5.9], [5.187, 4.408, 6.352], [7.48, 7.823, 7.786], [8.492, 7.962, 11.734], [4.714, 9.126, 6.224], [2.556, 3.998, 7.208], [10.078, 7.723, 12.03], [9.881, 4.418, 16.118], [4.973, 5.17, 14.85], [0.98, 2.222, 13.541], [6.7, 4.818, 6.729], [1.29, 4.928, 7.62], [9.517, 4.157, 14.494], [8.736, 9.792, 8.845], [6.474, 5.104, 25.107], [1.224, 7.858, 23.346], [10.048, 7.714, 18.89], [1.216, 5.131, 23.155], [8.821, 6.349, 19.67], [3.012, 9.814, 19.356], [6.173, 3.1, 17.129], [4.728, 7.86, 23.334], [4.727, -0.115, 23.149], [6.474, -0.146, 25.102], [4.216, 1.4, 19.727], [2.972, 5.106, 25.101], [9.977, 8.978, 23.644], [8.222, 1.141, 24.739], [6.52, 0.964, 20.286], [8.223, 6.39, 24.736], [6.868, 7.703, 19.749], [7.943, 9.427, 15.176], [0.853, 5.064, 16.073], [4.724, 1.143, 24.733], [4.723, 2.609, 23.344], [4.7, -0.296, 20.824], [6.493, 3.742, 21.554], [9.974, 7.543, 25.171], [1.085, 2.764, 18.99], [8.239, -0.034, 21.004], [6.472, 7.546, 25.158], [2.392, 1.133, 18.585], [4.724, 6.395, 24.728], [3.424, 2.327, 17.226], [6.472, 2.295, 25.168], [0.615, 0.026, 18.946], [1.22, 2.606, 23.343], [9.971, 5.101, 25.107], [8.23, 7.855, 23.346], [8.105, 4.753, 20.89], [9.969, 3.725, 23.636], [9.971, 2.293, 25.164], [2.984, 3.901, 21.48], [9.915, 3.886, 21.434], [9.861, 1.544, 18.225], [2.97, 3.726, 23.636], [9.933, 9.507, 21.607], [2.977, 7.545, 25.158], [2.854, 7.747, 19.331], [9.977, -0.147, 25.115], [1.253, 9.945, 20.973], [3.088, 9.132, 21.583], [2.971, 2.294, 25.163], [2.977, 8.978, 23.632], [8.23, -0.121, 23.158], [4.725, 5.13, 23.151], [6.546, 6.201, 21.015], [1.222, 1.142, 24.735], [2.978, -0.146, 25.1], [9.162, 1.45, 20.092], [7.52, 3.737, 19.108], [6.505, 9.152, 21.434], [4.846, 9.241, 17.346], [6.474, 3.727, 23.638], [8.22, 2.602, 23.344], [1.221, 6.392, 24.735], [1.036, 8.03, 20.221], [8.47, 8.959, 19.627], [8.221, 5.13, 23.154], [1.243, 3.147, 20.919], [6.164, 1.124, 14.863], [1.036, 1.333, 16.692], [1.219, -0.117, 23.154], [4.909, 3.778, 19.4], [6.48, 8.978, 23.633], [4.761, 4.943, 21.058], [9.54, 3.114, 16.964], [6.211, 5.435, 15.83], [5.432, 0.758, 17.531], [2.118, 4.476, 10.645], [1.896, 0.287, 15.416], [4.62, 3.598, 14.954], [3.749, 6.44, 20.394], [2.93, -0.34, 16.873], [2.45, 5.985, 16.709], [5.839, 2.273, 18.996], [3.652, 7.6, 17.428], [9.473, 8.421, 17.106], [9.577, 3.555, 11.084], [6.846, 8.748, 17.494], [3.173, 4.86, 17.739], [8.794, 5.481, 16.765], [10.119, 3.151, 13.028], [3.628, 6.024, 15.105], [7.116, 4.871, 17.455], [1.209, 4.475, 12.134], [5.098, 9.074, 15.323], [7.368, 7.048, 12.467], [6.36, 9.9, 14.243], [9.157, 1.149, 10.415], [6.364, 6.218, 18.377], [4.749, 2.067, 16.021], [1.939, 1.316, 20.887]]}, "run_times": ["melt and quench of 2 cells with the learned potential PET-MAD, 64 runs (171 atoms): 3,088 to 7,959 s each on 4 vCPUs (AMD EPYC, Intel Xeon).", "r²SCAN relaxation, 128 runs (171 atoms): 127 to 1,144 s each on 16 vCPUs (AMD EPYC, Intel Xeon).", "HSE06 single point, 4 runs (171 atoms): 452 to 833 s each on 16 vCPUs (AMD EPYC, Intel Xeon)."]}